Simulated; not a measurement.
{"formula": "Ti2Ni5Pt", "space_group": "Pbam", "property": "optical response and colour of a metal", "method": {"name": "r²SCAN", "program": "dft", "known_error": "In our tests on 21 metals, its reflectance near 633 nm missed the measured one by 4 percentage points in the median, but by 19 to 28 in copper, TiN and AuAl₂, and in an earlier test by 38 in VN."}, "notes": ["The spectrum is that of independent particles, without local fields or spin–orbit coupling. The free electrons' damping isn't calculated, but taken as 0.1 eV. The transitions between bands are smeared by 0.1 eV, and their lifetimes, which would smooth peaks and dips, are left out.", "A reflectance is a flat surface's at normal incidence, and the colour is that of its mirror reflection in daylight. They and ε are means over polarisations. The film is free-standing and has that mean ε, and the sunlight is AM1.5G. The sphere is far smaller than the wavelength, and a value for a range is a mean over photon energy.", "The lowest plasmon is taken as the first energy at which ε₁ rises through zero with an ε₂ under 2, or under 5 if that zero is sharp. The strongest peak of energy loss can lie far higher. Over 8 eV ε₁ often grazes zero, so the plasmon can be many eV wide, and another zero could have counted. Its energy hasn't been tested against measurement."], "structure": {"cell": {"a": 5.164, "b": 10.313, "c": 3.621}, "sites": [["Ti", "4g", 0.239, 0.1307, 0], ["Ni", "2b", 0, 0, 0.5], ["Ni", "4g", 0.2432, 0.8712, 0], ["Ni", "4h", 0.0017, 0.2482, 0.5], ["Pt", "2d", 0, 0.5, 0.5]], "relaxed_in": "r²SCAN", "starting_structure": "a calculated one from the Alexandria database"}, "values": {"unscreened_plasma_energy_of_free_electrons_eV": 2.36, "polarisation_of_plasmon_and_onset": "none, as they are those of the mean ε", "lowest_plasmon_eV": 12.01, "interband_onset_eV": null, "reflectance_percent": {"450 nm": 68, "550 nm": 65, "633 nm": 67, "650 nm": 68}, "permittivity_at_633_nm": {"ε1": 2.7, "ε2": 52}, "interband_ε2": {"0.5 eV": 3.5, "0.75 eV": 11, "1 eV": 30, "1.25 eV": 47, "1.5 eV": 45, "2 eV": 48, "3 eV": 26, "5 eV": 5.7}, "colour_CIELAB": {"L*": 85, "a*": 0, "b*": -2, "C*": 2}, "sunlight_absorbed_by_an_opaque_piece_percent": 36, "daylight_through_a_10_nm_film_percent": 8, "width_of_hyperbolic_range_eV": 0.0, "absorption_of_a_small_sphere_in_water_um2_per_um3": {"400 to 700 nm": 6.7, "700 to 1350 nm": 1.7}, "mean_interband_ε2_from_800_to_2500_nm": 29}, "ground_state": {"method": "r²SCAN", "program": "dft", "energy_above_hull_meV_per_atom": 13, "magnetic_order": "none"}, "notes_on_the_results": {"notes": ["The free electrons' plasma energy is 2.36 eV (2.4 along a, 2.3 along b and 2.4 along c). The mean ε₁ first rises through zero at 0.34 eV, but with an ε₂ of 18 that is too damped to count as a plasmon. The lowest zero that is sharp, or has little loss, is the plasmon at 12.01 eV.", "Up to 8 eV, the mean ε₂ of the transitions between bands has a local peak of 62 at 1.8 eV. It is already over 1 at 0.3 eV, the lowest energy that is looked at, so no onset is given. A clear window, in which it stays under 1 just above the plasmon, is looked for only where the plasmon lies under 5 eV.", "The absorption of a small sphere of it in water has no strong, clear peak between 0.5 and 5 eV, but rises to 89 μm² per μm³ by 5 eV. The sphere's plasmon needs ε₁ near −3.5 and a small ε₂.", "From 2.27 eV to 2.41 eV, ε₁ is negative for one polarisation and positive for another. But to count as hyperbolic it has to be larger in size than ε₂ in both, and no such range is 0.05 eV wide. Within that stretch it comes nearest at 2.36 eV, where ε is 1.8 + 42i along a, −0.48 + 45i along b and −5.7 + 46i along c."]}, "run_times": {"this_property": ["r²SCAN single point with independent-particle optics (16 atoms, 288 k-points, 144-point k-mesh for the optics, 277 bands, k·p interpolation between the k-points): 7.3 min on 4 vCPUs (Intel Xeon)."]}}